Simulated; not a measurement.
{"formula": "Ti5Sb8", "space_group": "I4_122", "property": "orbital make-up of the electronic states", "method": {"name": "r²SCAN, with Löwdin's projections of the states", "program": "our DFT code", "known_error": "In our tests on 61 crystals, our DFT code and VASP agreed within 0.05 eV on a centre and 1 point on a share nine times in ten, but another choice of orbitals often changes a share by 10 to 60% of itself, and typically moves a centre by 0.1 eV, or by 0.3 for an early metal's d and 0.7 for a metal's p."}, "notes": ["Our DFT code projects the states on free atoms' orbitals, made orthogonal by Löwdin's method, and our own script averages over energy, so counts and shares are approximate.", "A shell's centre is the mean energy of the middle 80% of its filled states, over all its element's atoms, and its marks are the means around their 10% and 90% points. Its count includes its share of the bonds, so a formally empty shell has one too.", "Energies are from the Fermi level, and states are counted down to −17 eV. A shell may have gaps between its marks, so its centre is a mean and needn't be a level. Weight in a distant band can pull a mark far out, and the centre too.", "Densities of states are of both spins, and are converged to about 5%, except beside narrow peaks and in dips. Those at the Fermi level are averaged over about 0.1 eV, so beside a steep edge they take in its tail.", "The rest of the states lies in shells that aren't named, such as most elements' outer s, or in no orbital, as between the atoms. Most metals' empty p shells aren't projected on, so their neighbours' counts and shares take in part of that weight.", "These states are calculated without spin–orbit coupling, which would split Sb 5p."], "values": {"filled_shells": {"Ti 3d": {"electrons_per_atom": 3.1, "centre_eV": -1.87, "lower_mark_eV": -5.4, "upper_mark_eV": -0.4}, "Sb 5s": {"electrons_per_atom": 1.7, "centre_eV": -9.76, "lower_mark_eV": -11.8, "upper_mark_eV": -5.7}, "Sb 5p": {"electrons_per_atom": 3.5, "centre_eV": -3.46, "lower_mark_eV": -6.9, "upper_mark_eV": -1.4}}, "states_at_the_fermi_level_per_eV_per_atom": 0.45, "mean_states_per_eV_per_atom_in_ranges_from_the_fermi_level": {"−1.5 to 0 eV": 0.53, "−0.3 to 0 eV": 0.4, "0 to 0.3 eV": 0.59, "0 to 1.5 eV": 0.81}, "shares_at_the_fermi_level_percent": {"Ti 3d": 80, "Sb 5p": 14, "Sb 5s": 1, "the rest": 5}, "states_at_the_fermi_level_per_eV_per_atom_of_its_element": {"Ti 3d": 0.93, "Sb 5s": 0.009, "Sb 5p": 0.1}}, "structure": {"cell": {"a": 6.51, "c": 26.373}, "sites": [["Ti", "4a", 0, 0, 0], ["Ti", "8c", 0, 0, 0.2037], ["Ti", "8c", 0, 0, 0.4017], ["Sb", "8d", 0.3282, 0.3282, 0], ["Sb", "8f", 0.1595, 0.25, 0.125], ["Sb", "16g", 0.1594, 0.7022, 0.9384]], "relaxed_in": "r²SCAN", "starting_structure": "a calculated one from the Open Quantum Materials Database"}, "ground_state": {"method": "r²SCAN", "program": "our DFT code", "energy_above_hull_meV_per_atom": 19, "magnetic_order": "none"}, "notes_on_the_results": {"notes": ["Within 1.5 eV of the Fermi level the density of states, per eV and atom and averaged over about 0.1 eV, is highest (1.80) at the upper end of that range. Within 1.5 eV of the Fermi level it is lowest (0.35) at +1.05 eV."]}, "run_times": {"this_property": ["Our DFT code, r²SCAN single point with density of states (26 atoms, 6×6×6 k-mesh, 11×11×11 k-mesh for the density of states): 9.0 min on 16 vCPUs (Intel Xeon)."]}}